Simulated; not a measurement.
{"formula": "IrPtZnGa", "space_group": "Pmmm", "property": "electric field gradients and quadrupole couplings", "method": {"name": "r²SCAN", "program": "dft", "known_error": "These runs use's own PAW data, which differ from the ground state's."}, "notes": ["The gradients are for atoms at rest. Vzz is the tensor's principal value of largest size. A coupling is the size of eQVzz/h, for the isotope's tabulated quadrupole moment Q (Stone, IAEA, INDC(NDS)-0833, 2021).", "Spin–orbit coupling is left out, which can move the gradients at and beside Ir and Pt. In our tests it moved some heavy elements' by next to nothing, and Bi's in Bi₂Se₃ by over half.", "We haven't compared a gradient at Pt with measurement, so the known error doesn't cover it."], "caution": "Some of these results are doubtful; see the notes after them.", "values": {"sites": {"Ir": {"Vzz_1e21_V_per_m2": 13.1, "asymmetry": 0.8, "Vzz_axis": "along a", "isotope": "191Ir", "quadrupole_coupling_size_MHz": 258, "highest_NQR_line_MHz": 142}, "Pt": {"Vzz_1e21_V_per_m2": 22.0, "asymmetry": 0.42}, "Zn": {"Vzz_1e21_V_per_m2": -2.8, "asymmetry": 0.86, "isotope": "67Zn", "quadrupole_coupling_size_MHz": 8.25, "highest_NQR_line_MHz": 2.23}, "Ga": {"Vzz_1e21_V_per_m2": 3.57, "asymmetry": 0.23, "isotope": "69Ga", "quadrupole_coupling_size_MHz": 14.8, "highest_NQR_line_MHz": 7.45}}}, "structure": {"cell": {"a": 3.353, "b": 4.06, "c": 4.119}, "sites": [["Ir", "1a", 0, 0, 0], ["Pt", "1g", 0, 0.5, 0.5], ["Zn", "1d", 0.5, 0, 0.5], ["Ga", "1f", 0.5, 0.5, 0]], "relaxed_in": "r²SCAN", "starting_structure": "a calculated one from the Alexandria database"}, "ground_state": {"method": "r²SCAN", "program": "dft", "energy_above_hull_meV_per_atom": 48, "magnetic_order": "none"}, "notes_on_the_results": {"notes": ["By Löwdin's projections in the DFT code, Ir's d orbitals hold 8.32 electrons, and dxy + dx²−y² − (dxz + dyz)/2 − dz² is −0.03, with z along the axis of Vzz. These counts move charge from anions to cations, so they compare only between sites with like neighbours, and to about 0.03 electron. A positive imbalance makes Vzz more positive, but uneven p orbitals, which aren't counted, often outweigh it.", "The gradient at Pt is what is left of large parts that cancel.", "The gradient at Ir is less sure than the known error says.", "At Pt, Zn and Ga, a coarser mesh of k-points may change the gradient by up to a quarter, or by 0.04 × 10²¹ V/m² where it is small.", "Where the asymmetry is near 1, Vzz's sign and axis say little."]}, "run_times": {"this_property": ["r²SCAN single point with electric field gradients (4 atoms, 18,000 k-points): 92 s on 4 vCPUs (Intel Xeon).", "r²SCAN single point with electric field gradients on a coarser k-mesh as a check (4 atoms, 6,664 k-points): 78 s on 4 vCPUs (Intel Xeon).", "r²SCAN single point (4 atoms, 3,696 k-points): 37 s on 4 vCPUs (AMD EPYC).", "Together these used 14 vCPU-minutes."]}}